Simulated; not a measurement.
{"material": "amorphous SiO₂/largely crystalline HfO₂ with an oxide layer of 75% B and 25% Hg", "family": "dipole layers between amorphous silica and largely crystalline hafnia", "design": {"dopant": "Hg", "codopant": "B", "share": 75}, "added_cations_1e14_per_cm2": {"B": 5.44, "Hg": 1.81}, "method": "Learned potentials made this structure. NEP89 quenched the two films, and PET-MAD relaxed them, and then, with every mass set to 25 u, melted the middle of the stack at 5000 K, held it at 3200 K for 4.5 ps, cooled it to 1400 K in 9 ps and then to 100 K, and relaxed it. r²SCAN at 500 eV (PAW, Γ point, dipole correction) then relaxed it for up to 12 steps, towards 0.12 eV/Å. Atoms tagged 0 stayed where the potentials put them, and those tagged 2 moved as one body. The undoped stacks' and crystalline oxides' values were calculated beforehand in the DFT code, with the same PAW files. A threshold shift is the vacuum step of a blank, which is the same stack with a layer of HfO₂, less this stack's.", "check_against_measurements": "This method missed its check: for six elements, differences between mean shifts were 0.32 V off, where 0.25 was allowed and predicting no change gives 0.44. That supports a large change's direction, and not its size. The other quantities are unchecked. No measured shift was compared for B. No measured shift was compared for Hg.", "limits": "There is no silicon channel, gate metal or fixed charge, and the layer was put at the interface by hand. The potentials have no explicit long-range electrostatics. PET-MAD's energies favour large dipoles more than r²SCAN's do, so it probably exaggerates differences between layers. The slab's free faces can set its gap. The melt's height is fixed by an assumed volume for each oxide, which the added thickness mostly repeats.", "note": "This is one small glass. Its step scatters from glass to glass by 0.6 to 1.2 V, depending on the layer, so only the mean of many is a prediction. A state's shares are as the DFT code divides it among the atoms, and another division would give other shares.", "zero_of_the_shifts": "The blank only adds HfO₂ to HfO₂, which should shift nothing, yet its vacuum step lies 0.26 ± 0.05 V from that of the stack with no layer, for an unknown cause. So the zero of these shifts is unsure by about that much, and those from the blank were mostly more negative than the measured ones.", "threshold_shift_of_all_cells_V": {"mean": -0.563, "standard_error": 0.1, "cells": 96, "mean_from_the_stack_with_no_layer": -0.303}, "left_out_of_the_mean_because": "the gap was under 0.2 eV", "r2SCAN": {"vacuum_step_hafnia_less_silica_eV": -0.49, "slab_gap_eV": 0.117, "highest_filled_state_shares": {"O": 0.83, "Si": 0.0, "Hf": 0.04, "Hg": 0.13, "B": 0.0}, "lowest_empty_state_shares": {"O": 0.42, "Si": 0.0, "Hf": 0.02, "Hg": 0.55, "B": 0.01}, "threshold_shift_V": -1.094, "largest_force_left_eV_per_angstrom": 1.184, "dopants": {"B": {"effective_coordination_number": 3.1, "oxygen_bond_angstrom": 1.387, "share_of_its_oxygens_on_Si": 0.59, "share_of_its_oxygens_on_Hf": 0.35}, "Hg": {"effective_coordination_number": 3.28, "oxygen_bond_angstrom": 2.207, "share_of_its_oxygens_on_Si": 0.0, "share_of_its_oxygens_on_Hf": 1.0}}, "Si_O_Si_bridges": 42, "oxygens_on_one_Si": 12, "O_O_bonds": 0}, "structure_from_the_learned_potentials": {"cell_angstrom": [10.5, 10.5, 29.0], "elements": "O O Si O O O O Si O O O Si O O O Si O Si Si O O O O O O O Si O Si Si O O O Si O O Si O Si O Si O O O O Si O O Si O Si O O O O Si O O Si O O Si Si O O Si Si O Si Si O O O Hf O Hf O Hf Hf Hf Hf Hf O O O O O Hf O O O O O O O Hf O Hf O Hf O Hf O O Hf O Hf O Hf O O O Hf O O O O Hf O O O O O Hf O Hf Hf O O O Hf O Hf O O O O Hf O Hf O O O O O O O O Hg B O O B O O B Hg B B O O O B", "tags": "0111011001111001111101001101100101010000011001100000110001111011000011011112221212222212111212112221222111221211112221221212112112111111222221211111111111111111111", "positions_angstrom": [[8.967, 6.445, 8.411], [1.795, 9.273, 12.324], [2.982, 2.751, 11.531], [5.08, 6.89, 9.844], [9.405, 0.626, 8.297], [9.435, 4.301, 15.197], [7.71, 4.168, 12.633], [9.169, 3.607, 6.542], [5.308, 5.463, 5.583], [2.772, 0.679, 15.2], [4.852, 4.967, 17.731], [6.567, 5.1, 13.279], [5.497, 8.606, 11.815], [7.286, 8.563, 8.175], [1.901, 3.538, 7.824], [1.912, 10.322, 11.14], [6.84, 2.15, 9.55], [2.05, 4.36, 9.217], [9.695, 10.27, 9.646], [2.801, 9.624, 9.972], [4.008, 9.13, 7.664], [3.603, 4.799, 9.38], [6.119, 5.39, 8.016], [0.86, 5.498, 9.084], [6.223, 1.043, 11.541], [7.365, 7.587, 16.162], [3.455, 10.267, 8.659], [9.28, 4.816, 10.55], [4.829, 8.598, 13.324], [6.698, 5.622, 6.464], [3.082, 10.198, 5.502], [8.354, 10.461, 10.518], [2.336, 0.606, 7.835], [7.651, 1.379, 10.791], [7.866, 4.524, 6.117], [0.489, 0.21, 10.469], [9.377, 0.523, 6.67], [7.292, 7.122, 6.108], [1.704, 3.716, 6.221], [3.676, 7.601, 5.368], [1.979, 0.696, 6.24], [3.437, 7.726, 13.196], [6.03, 6.05, 12.09], [3.804, 6.419, 7.548], [4.608, 0.813, 9.182], [2.395, 2.162, 15.621], [8.833, 2.301, 11.336], [8.884, 2.026, 6.218], [8.414, 7.812, 9.085], [9.402, 3.874, 8.127], [4.685, 5.792, 8.739], [0.396, 0.261, 6.093], [3.189, 3.424, 12.982], [2.558, 1.2, 11.678], [2.661, 4.949, 5.658], [9.754, 5.168, 9.032], [0.123, 4.007, 5.86], [10.356, 3.797, 12.777], [9.061, 3.827, 11.827], [1.044, 2.71, 14.919], [7.593, 7.501, 10.463], [7.172, 8.71, 6.541], [0.252, 4.018, 14.346], [4.434, 2.826, 10.812], [8.358, 9.813, 6.172], [4.127, 9.036, 6.047], [3.829, 6.07, 5.965], [2.122, 2.226, 5.664], [6.081, 7.293, 11.057], [5.411, 1.7, 10.247], [5.762, 9.239, 5.875], [9.75, 8.691, 9.296], [7.346, 7.06, 19.678], [8.754, 5.96, 16.18], [2.163, 2.229, 17.257], [3.83, 9.439, 22.097], [0.329, 5.558, 23.577], [2.077, 1.602, 23.2], [3.812, 8.568, 18.071], [7.326, 4.195, 22.107], [5.566, 5.935, 19.528], [2.078, 6.855, 23.205], [9.068, 5.605, 21.626], [7.33, 8.003, 23.632], [9.066, 0.354, 21.614], [0.328, 8.001, 23.628], [3.802, 9.697, 19.866], [0.328, 4.192, 22.102], [7.366, 9.695, 19.964], [1.246, 5.315, 14.386], [9.323, 2.003, 17.8], [5.581, 8.325, 21.816], [5.402, 2.203, 17.878], [2.077, 5.604, 21.622], [0.478, 1.742, 19.598], [0.311, 8.449, 18.346], [7.326, 2.75, 23.63], [7.328, 9.441, 22.097], [9.074, 3.079, 21.814], [8.997, 5.794, 19.517], [9.077, 8.325, 21.813], [0.327, 9.44, 22.099], [7.322, 0.308, 23.572], [0.228, 4.399, 20.003], [7.294, 8.479, 18.182], [3.668, 1.743, 19.59], [9.074, 1.604, 23.2], [5.576, 3.078, 21.816], [2.071, 0.497, 19.525], [5.579, 5.607, 21.624], [3.797, 9.214, 16.128], [7.3, 4.587, 19.969], [0.339, 3.3, 18.274], [3.896, 4.417, 19.992], [3.829, 0.305, 23.57], [2.08, 3.075, 21.811], [0.328, 2.748, 23.623], [9.058, 0.635, 19.416], [5.575, 0.355, 21.612], [3.828, 8.0, 23.628], [9.473, 4.745, 17.812], [2.078, 8.325, 21.813], [9.12, 7.201, 17.905], [5.58, 6.854, 23.21], [5.726, 9.892, 17.965], [3.769, 3.3, 18.274], [5.576, 1.601, 23.2], [10.401, 6.93, 15.532], [3.801, 6.986, 19.798], [0.32, 0.307, 23.57], [5.627, 0.719, 19.414], [0.311, 9.674, 20.002], [2.094, 5.974, 19.504], [9.101, 9.707, 17.985], [1.866, 9.842, 17.967], [5.315, 6.281, 15.773], [7.325, 5.558, 23.588], [9.077, 6.855, 23.209], [3.825, 2.747, 23.63], [3.828, 4.192, 22.104], [2.075, 0.352, 21.617], [2.027, 4.531, 18.101], [3.828, 5.557, 23.579], [0.302, 6.983, 19.78], [5.503, 7.428, 18.1], [7.366, 1.674, 19.652], [5.949, 8.016, 14.275], [7.0, 5.021, 16.917], [9.065, 9.909, 14.121], [3.66, 10.11, 15.14], [5.328, 4.173, 13.829], [2.074, 7.368, 17.96], [4.09, 3.62, 14.017], [1.118, 7.58, 13.678], [7.29, 6.004, 14.432], [0.789, 6.602, 14.572], [7.43, 2.917, 17.535], [2.156, 8.166, 13.06], [5.7, 5.433, 16.735], [1.87, 3.467, 10.564], [4.333, 10.029, 13.916], [3.675, 3.191, 15.279], [6.403, 7.073, 15.194]]}, "structure_after_r2SCAN": {"cell_angstrom": [10.5, 10.5, 29.0], "elements": "O O Si O O O O Si O O O Si O O O Si O Si Si O O O O O O O Si O Si Si O O O Si O O Si O Si O Si O O O O Si O O Si O Si O O O O Si O O Si O O Si Si O O Si Si O Si Si O O O Hf O Hf O Hf Hf Hf Hf Hf O O O O O Hf O O O O O O O Hf O Hf O Hf O Hf O O Hf O Hf O Hf O O O Hf O O O O Hf O O O O O Hf O Hf Hf O O O Hf O Hf O O O O Hf O Hf O O O O O O O O Hg B O O B O O B Hg B B O O O B", "tags": "0111011001111001111101001101100101010000011001100000110001111011000011011112221212222212111212112221222111221211112221221212112112111111222221211111111111111111111", "positions_angstrom": [[8.967, 6.445, 8.411], [1.643, 9.333, 12.294], [2.985, 2.776, 11.508], [5.056, 6.936, 9.802], [9.405, 0.626, 8.297], [9.355, 4.56, 15.118], [7.645, 4.31, 12.627], [9.169, 3.607, 6.542], [5.308, 5.463, 5.583], [2.601, 0.842, 15.003], [4.622, 5.112, 17.548], [6.479, 5.216, 13.247], [5.443, 8.72, 11.696], [7.286, 8.563, 8.175], [1.901, 3.538, 7.824], [1.89, 10.378, 11.113], [6.852, 2.164, 9.574], [2.051, 4.366, 9.206], [9.687, 10.296, 9.647], [2.801, 9.646, 9.99], [4.008, 9.13, 7.664], [3.602, 4.806, 9.388], [6.119, 5.39, 8.016], [0.86, 5.498, 9.084], [6.216, 1.062, 11.559], [7.23, 7.83, 16.063], [3.455, 10.267, 8.659], [9.2, 4.854, 10.519], [4.744, 8.745, 13.179], [6.698, 5.622, 6.464], [3.082, 10.198, 5.502], [8.387, 10.524, 10.572], [2.336, 0.606, 7.835], [7.65, 1.424, 10.831], [7.866, 4.524, 6.117], [0.497, 0.285, 10.413], [9.377, 0.523, 6.67], [7.292, 7.122, 6.108], [1.704, 3.716, 6.221], [3.676, 7.601, 5.368], [1.979, 0.696, 6.24], [3.376, 7.843, 13.086], [5.911, 6.168, 12.087], [3.804, 6.419, 7.548], [4.608, 0.813, 9.182], [2.261, 2.313, 15.504], [8.778, 2.373, 11.461], [8.884, 2.026, 6.218], [8.414, 7.812, 9.085], [9.402, 3.874, 8.127], [4.685, 5.792, 8.739], [0.396, 0.261, 6.093], [3.171, 3.504, 12.944], [2.56, 1.229, 11.691], [2.661, 4.949, 5.658], [9.754, 5.168, 9.032], [0.123, 4.007, 5.86], [10.312, 4.065, 12.731], [8.99, 3.935, 11.825], [0.96, 2.992, 14.826], [7.576, 7.522, 10.468], [7.172, 8.71, 6.541], [0.191, 4.318, 14.281], [4.441, 2.834, 10.804], [8.358, 9.813, 6.172], [4.127, 9.036, 6.047], [3.829, 6.07, 5.965], [2.122, 2.226, 5.664], [6.038, 7.369, 11.003], [5.414, 1.697, 10.245], [5.762, 9.239, 5.875], [9.731, 8.709, 9.339], [7.078, 7.182, 19.643], [8.578, 6.087, 16.136], [1.98, 2.317, 17.126], [3.612, 9.566, 21.967], [0.111, 5.685, 23.447], [1.86, 1.73, 23.07], [3.596, 8.735, 17.935], [7.108, 4.322, 21.977], [5.312, 6.067, 19.425], [1.861, 6.982, 23.075], [8.851, 5.733, 21.496], [7.113, 8.13, 23.502], [8.848, 0.482, 21.484], [0.11, 8.128, 23.498], [3.592, 9.87, 19.732], [0.11, 4.319, 21.972], [7.333, 9.831, 19.754], [1.101, 5.672, 14.402], [9.045, 2.169, 17.723], [5.363, 8.452, 21.686], [5.156, 2.284, 17.755], [1.859, 5.732, 21.492], [0.255, 1.88, 19.474], [0.186, 8.494, 18.21], [7.108, 2.877, 23.5], [7.11, 9.568, 21.967], [8.857, 3.206, 21.684], [8.815, 5.976, 19.445], [8.859, 8.452, 21.683], [0.109, 9.567, 21.969], [7.105, 0.435, 23.442], [-0.001, 4.533, 19.865], [7.017, 8.567, 18.143], [3.404, 1.921, 19.482], [8.856, 1.732, 23.07], [5.358, 3.206, 21.686], [1.841, 0.632, 19.424], [5.362, 5.734, 21.494], [3.611, 9.389, 15.992], [7.079, 4.717, 19.802], [0.106, 3.431, 18.167], [3.675, 4.582, 19.826], [3.612, 0.432, 23.44], [1.862, 3.203, 21.681], [0.11, 2.876, 23.493], [8.849, 0.796, 19.273], [5.357, 0.483, 21.482], [3.611, 8.127, 23.498], [9.26, 4.924, 17.724], [1.86, 8.453, 21.683], [8.861, 7.397, 17.894], [5.362, 6.981, 23.08], [5.474, 9.998, 17.908], [3.547, 3.435, 18.109], [5.358, 1.728, 23.07], [10.244, 7.24, 15.684], [3.593, 7.164, 19.669], [0.102, 0.435, 23.44], [5.312, 0.888, 19.3], [0.021, 9.805, 19.799], [1.923, 6.059, 19.39], [8.93, 9.89, 17.604], [1.694, 9.934, 17.858], [5.174, 6.515, 15.646], [7.107, 5.686, 23.458], [8.859, 6.983, 23.079], [3.607, 2.875, 23.5], [3.61, 4.319, 21.974], [1.857, 0.48, 21.487], [1.792, 4.637, 17.962], [3.61, 5.685, 23.449], [0.144, 7.102, 19.661], [5.298, 7.532, 17.951], [7.109, 1.819, 19.574], [5.887, 8.226, 14.149], [6.808, 5.265, 16.871], [8.874, 9.57, 15.578], [3.504, 10.271, 14.986], [5.286, 4.267, 13.85], [1.897, 7.446, 17.817], [4.042, 3.716, 13.991], [1.244, 8.044, 14.137], [7.182, 6.176, 14.389], [0.73, 6.953, 14.76], [7.116, 3.268, 17.749], [2.125, 8.376, 13.143], [5.498, 5.658, 16.63], [1.86, 3.471, 10.554], [4.206, 10.164, 13.782], [3.582, 3.306, 15.252], [6.273, 7.27, 15.066]]}, "run_times": ["melt and quench of 2 cells with the learned potential PET-MAD, 64 runs (163 atoms): 2,008 to 6,392 s each on 4 vCPUs (AMD EPYC, Intel Xeon).", "r²SCAN relaxation, 120 runs (163 atoms): 135 to 1,587 s each on 16 vCPUs (AMD EPYC, Intel Xeon).", "HSE06 single point, 3 runs (163 atoms): 745 to 1,022 s each on 16 vCPUs (Intel Xeon)."]}